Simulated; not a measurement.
{"material": "WTeSe on PdSe₂", "family": "stacked monolayers of transition-metal dichalcogenides", "design": {"first": "PdSe2", "second": "WTeSe"}, "what": "The band offsets of one monolayer on another. The barrier for an electron is the second sheet's conduction edge less the first's, and for a hole the first's valence edge less the second's. Where a sheet's two faces are of different elements, the one named last faces the other sheet. A polar sheet's free structure may be given either way up. No sheet's stability was tested. Structures are Cartesian, in Å.", "method": "Each free sheet is relaxed in r²SCAN+rVV10 within its structure type, after a rough relaxation in PBEsol. Its band edges against the vacuum are HSE06's, with r²SCAN's shift by spin–orbit coupling. A slightly strained common cell, relaxed in r²SCAN+rVV10, adds the dipole that joining makes. It stands for a twisted or incommensurate stack, on which the spacing and binding depend. The sheets' mixing of states and screening of each other are left out, as are excitons, and an alloy is one ordered cell. All is in VASP, without spin polarisation.", "check_against_measurements": {"summary": "Five measured barriers for electrons, all between dichalcogenides of Mo, W or Pt, were missed by 0.07 eV on average, and the difference between two that share a sheet by 0.13 eV, against 0.29 for predicting no change. Three are differences of excitons' energies that neglect their binding, so are probably too small (Baranowski 2017, Catanzaro 2023, Zhao 2024), one is converted from a valence offset (Li 2021, with Goryca 2019's gaps), and the only one from tunnelling spectra was missed by 0.26 eV (Zhang 2025). No polar sheet, no sheet of Zr, Hf or Pd, and no gap or binding energy was checked.", "properties": {"barrier for electrons": {"bar": "missed, with only five measured junctions and four independent changes, where it asks for six of each (their error in a change was 0.13 eV, against 0.29 for predicting none)", "least_change_taken_as_resolved": "0.3 eV"}}, "failed": {"barrier for holes": "an error in a change of 1.12 eV, against a bar of 0.35 and 1.07 for predicting no change, mostly through three doubtful measurements among nine"}}, "caution": "Some of these results are doubtful; see the notes after them.", "first": {"name": "PdSe2", "formula": "PdSe2", "structure_type": "pentagons, like PdSe₂", "edges_against_the_facing_vacuum_eV": {"r2SCAN": {"valence": -5.602, "conduction": -3.962}, "HSE06": {"valence": -6.01, "conduction": -3.734}, "HSE06_with_spin_orbit_shift": {"valence": -6.001, "conduction": -3.749}}, "edges_in_this_cell's_zone": ["0.42 Å⁻¹ from Γ", "0.58 Å⁻¹ from Γ"], "gap_eV": 2.252, "least_direct_gap_eV": 2.351, "vacuum_rise_from_far_to_facing_side_eV": 0.0, "before_relaxing": {"symbols": ["Pd", "Pd", "Se", "Se", "Se", "Se"], "cell": [[5.7498, 0.0, 0.0], [0.0, 5.8793, 0.0], [0.0, 0.0, 15.3986]], "positions": [[0.0, 0.0, 7.6993], [2.8749, 2.93965, 7.6993], [2.242422, -0.67612, 7.0], [-2.242422, 0.67612, 8.3986], [0.632478, 2.26353, 7.0], [-0.632478, -2.26353, 8.3986]]}, "relaxed": {"symbols": ["Pd", "Pd", "Se", "Se", "Se", "Se"], "cell": [[5.646176, 0.0, 0.0], [0.0, 5.847984, 0.0], [0.0, 0.0, 15.520992]], "positions": [[0.0, 0.0, 7.760496], [2.823088, 2.923992, 7.760496], [2.21653, 5.15414, 7.0], [3.429645, 0.693845, 8.520992], [0.606557, 2.230148, 7.0], [5.039618, 3.617837, 8.520992]]}}, "second": {"name": "WTeSe", "formula": "WTeSe", "structure_type": "trigonal prisms, like MoS₂", "edges_against_the_facing_vacuum_eV": {"r2SCAN": {"valence": -5.487, "conduction": -4.011}, "HSE06": {"valence": -5.675, "conduction": -3.876}, "HSE06_with_spin_orbit_shift": {"valence": -5.42, "conduction": -3.926}}, "edges_in_this_cell's_zone": ["K", "K"], "gap_eV": 1.493, "least_direct_gap_eV": 1.493, "vacuum_rise_from_far_to_facing_side_eV": 0.772, "before_relaxing": {"symbols": ["Se", "W", "Te"], "cell": [[3.3667, 0.0, 0.0], [-1.68335, 2.915648, 0.0], [0.0, 0.0, 17.626594]], "positions": [[-0.0, 1.943765, 7.0], [0.0, 0.0, 8.681272], [-0.0, 1.943765, 10.626594]]}, "relaxed": {"symbols": ["Se", "W", "Te"], "cell": [[3.420132, 0.0, 0.0], [-1.710066, 2.961921, 0.0], [0.0, 0.0, 17.471381]], "positions": [[-0.0, 1.974614, 7.0], [-0.0, 0.0, 8.614194], [-0.0, 1.974614, 10.471381]]}}, "alignment": "type I, with both carriers lowest in WTeSe", "barriers_from_first_into_second_eV": {"electron": -0.243, "hole": -0.516}, "stack": {"principal_strains": [[0.0275, -0.0268], [0.0291, -0.0254]], "spacing_A": 3.316, "rigid_binding_meV_per_A2": 16.18, "rise_of_second_sheet_by_the_dipole_eV": -0.065, "before_relaxing": {"symbols": ["Pd", "Pd", "Se", "Se", "Se", "Se", "Pd", "Pd", "Se", "Se", "Se", "Se", "Pd", "Pd", "Se", "Se", "Se", "Se", "Pd", "Pd", "Se", "Se", "Se", "Se", "Se", "W", "Te", "Se", "W", "Te", "Se", "W", "Te", "Se", "W", "Te", "Se", "W", "Te", "Se", "W", "Te", "Se", "W", "Te", "Se", "W", "Te", "Se", "W", "Te", "Se", "W", "Te", "Se", "W", "Te", "Se", "W", "Te", "Se", "W", "Te"], "cell": [[12.017916, 0.0, 0.0], [-6.008958, 10.99013, 0.0], [0.0, 0.0, 22.268373]], "positions": [[-0.0, 5.495065, 7.760496], [3.004479, 2.747532, 7.760496], [5.296015, 3.337857, 7.0], [0.712944, 2.157209, 8.520992], [2.291536, 4.904741, 7.0], [3.717423, 0.590324, 8.520992], [6.008958, 5.495065, 7.760496], [9.013437, 2.747532, 7.760496], [-0.712943, 3.337857, 7.0], [6.721902, 2.157209, 8.520992], [8.300494, 4.904741, 7.0], [9.726381, 0.590324, 8.520992], [0.0, 0.0, 7.760496], [-3.004479, 8.242597, 7.760496], [-0.712943, 8.832922, 7.0], [6.721902, 7.652274, 8.520992], [-3.717422, 10.399806, 7.0], [-2.291535, 6.085389, 8.520992], [6.008958, 0.0, 7.760496], [3.004479, 8.242597, 7.760496], [5.296015, 8.832922, 7.0], [0.712944, 7.652274, 8.520992], [2.291536, 10.399806, 7.0], [3.717423, 6.085389, 8.520992], [8.630095, 1.297193, 11.796992], [10.016778, 2.706184, 13.411186], [8.630095, 1.297193, 15.268373], [6.318958, 3.833377, 11.796992], [7.70564, 5.242368, 13.411186], [6.318958, 3.833377, 15.268373], [5.394503, 0.451798, 11.796992], [6.781185, 1.860789, 13.411186], [5.394503, 0.451798, 15.268373], [4.00782, 6.36956, 11.796992], [5.394503, 7.778551, 13.411186], [4.00782, 6.36956, 15.268373], [3.083365, 2.987982, 11.796992], [4.470048, 4.396973, 13.411186], [3.083365, 2.987982, 15.268373], [-3.850048, 10.596533, 11.796992], [3.545593, 1.015395, 13.411186], [-3.850048, 10.596533, 15.268373], [1.696682, 8.905744, 11.796992], [3.083365, 10.314735, 13.411186], [1.696682, 8.905744, 15.268373], [0.772227, 5.524166, 11.796992], [2.15891, 6.933157, 13.411186], [0.772227, 5.524166, 15.268373], [-0.152228, 2.142587, 11.796992], [1.234455, 3.551578, 13.411186], [-0.152228, 2.142587, 15.268373], [4.932275, 9.751139, 11.796992], [0.31, 0.17, 13.411186], [4.932275, 9.751139, 15.268373], [-1.53891, 8.06035, 11.796992], [-0.152228, 9.469341, 13.411186], [-1.53891, 8.06035, 15.268373], [9.55455, 4.678771, 11.796992], [-1.076683, 6.087762, 13.411186], [9.55455, 4.678771, 15.268373], [7.243413, 7.214955, 11.796992], [-3.38782, 8.623946, 13.411186], [7.243413, 7.214955, 15.268373]]}, "relaxed": {"symbols": ["Pd", "Pd", "Se", "Se", "Se", "Se", "Pd", "Pd", "Se", "Se", "Se", "Se", "Pd", "Pd", "Se", "Se", "Se", "Se", "Pd", "Pd", "Se", "Se", "Se", "Se", "Se", "W", "Te", "Se", "W", "Te", "Se", "W", "Te", "Se", "W", "Te", "Se", "W", "Te", "Se", "W", "Te", "Se", "W", "Te", "Se", "W", "Te", "Se", "W", "Te", "Se", "W", "Te", "Se", "W", "Te", "Se", "W", "Te", "Se", "W", "Te"], "cell": [[12.017916, 0.0, 0.0], [-6.008958, 10.99013, 0.0], [0.0, 0.0, 22.35361]], "positions": [[-0.000152, 5.491117, 7.809425], [3.01389, 2.750298, 7.800659], [5.286113, 3.31452, 7.036389], [0.743352, 2.191684, 8.542956], [2.264972, 4.923661, 7.0], [3.739955, 0.562116, 8.571414], [6.01056, 5.496276, 7.819388], [9.018583, 2.747923, 7.816538], [-0.737085, 3.315706, 7.022093], [6.744919, 2.179008, 8.574292], [8.281753, 4.930844, 7.039983], [9.75346, 0.554308, 8.566435], [0.004992, -0.001235, 7.805624], [-3.006411, 8.249716, 7.81146], [-0.733623, 8.806504, 7.030692], [6.721931, 7.700388, 8.565618], [-3.73345, 10.429639, 7.031883], [-2.274583, 6.067768, 8.568543], [6.015606, -0.004768, 7.810047], [3.00369, 8.242614, 7.811275], [5.268536, 8.813017, 7.010937], [0.72545, 7.678713, 8.570712], [2.274648, 10.423288, 7.029431], [3.719363, 6.038666, 8.552419], [8.628365, 1.299655, 11.887363], [9.998937, 2.715905, 13.506177], [8.628183, 1.289448, 15.351757], [6.323686, 3.83578, 11.877469], [7.696716, 5.245331, 13.501531], [6.319395, 3.827458, 15.352397], [5.402162, 0.447624, 11.874873], [6.765377, 1.876609, 13.492911], [5.396255, 0.443817, 15.339477], [4.026281, 6.374158, 11.897522], [5.390739, 7.797123, 13.49895], [4.011385, 6.365872, 15.345263], [3.088671, 2.981242, 11.86706], [4.46085, 4.405621, 13.490582], [3.087285, 2.980217, 15.340275], [-3.853296, 10.588406, 11.872916], [3.53196, 1.02317, 13.482905], [-3.842424, 10.592745, 15.34551], [1.711597, 8.906779, 11.874115], [3.076159, 10.327275, 13.491781], [1.701086, 8.901189, 15.342193], [0.778714, 5.515472, 11.865722], [2.147833, 6.946821, 13.486048], [0.777054, 5.518798, 15.337502], [-0.161517, 2.130444, 11.898174], [1.224455, 3.560469, 13.485681], [-0.14436, 2.137385, 15.349826], [4.939646, 9.745505, 11.872135], [0.297227, 0.174542, 13.495006], [4.936247, 9.748056, 15.352161], [-1.535608, 8.056017, 11.867973], [-0.159422, 9.47839, 13.482628], [-1.529491, 8.054492, 15.33959], [-2.461868, 4.656932, 11.88589], [-1.088245, 6.09553, 13.482204], [-2.454115, 4.677708, 15.35361], [7.258838, 7.199348, 11.896499], [-3.393784, 8.636592, 13.490736], [7.253383, 7.210824, 15.350329]]}}, "notes_on_the_results": {"warnings": ["One barrier is too near zero for this method to settle the type of alignment."]}, "run_times": ["r²SCAN+rVV10 relaxation of a free sheet in VASP, on 6×6 k-points (6 atoms): 1,271 s on 16 vCPUs (Intel Xeon).", "r²SCAN and HSE06 bands of a free sheet in VASP, on 8×8 k-points (6 atoms): 266 s on 16 vCPUs (AMD EPYC).", "r²SCAN bands of a free sheet with spin–orbit coupling in VASP, on 16×16 k-points (6 atoms): 505 s on 16 vCPUs (AMD EPYC).", "r²SCAN+rVV10 relaxation of a free sheet in VASP, on 9×9 k-points (3 atoms): 325 s on 16 vCPUs (Intel Xeon).", "r²SCAN and HSE06 bands of a free sheet in VASP, on 18×18 k-points (3 atoms): 241 s on 16 vCPUs (Intel Xeon).", "r²SCAN bands of a free sheet with spin–orbit coupling in VASP, on 36×36 k-points (3 atoms): 333 s on 16 vCPUs (AMD EPYC).", "r²SCAN+rVV10 search for the stack's spacing in VASP, on 2×2 k-points (63 atoms): 746 s on 60 vCPUs (Intel Xeon).", "r²SCAN+rVV10 relaxation of the stack in VASP, on 2×2 k-points (63 atoms): 951 s on 60 vCPUs (Intel Xeon).", "r²SCAN+rVV10 energy and dipole of the stack in VASP, on 2×2 k-points (63 atoms): 340 s on 60 vCPUs (Intel Xeon).", "r²SCAN+rVV10 energy and dipole of the stack's lower sheet in VASP, on 2×2 k-points (24 atoms): 423 s on 60 vCPUs (AMD EPYC).", "r²SCAN+rVV10 energy and dipole of the stack's upper sheet in VASP, on 2×2 k-points (39 atoms): 544 s on 60 vCPUs (AMD EPYC)."]}